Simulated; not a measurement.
{"formula": "La2Pd4AgSi3", "space_group": "P-4m2", "property": "optical response and colour of a metal", "method": {"name": "r²SCAN", "program": "dft", "known_error": "In our tests on 21 metals, its reflectance near 633 nm missed the measured one by 4 percentage points in the median, but by 19 to 28 in copper, TiN and AuAl₂, and in an earlier test by 38 in VN."}, "notes": ["The spectrum is that of independent particles, without local fields or spin–orbit coupling. The free electrons' damping isn't calculated, but taken as 0.1 eV. The transitions between bands are smeared by 0.1 eV, and their lifetimes, which would smooth peaks and dips, are left out.", "A reflectance is a flat surface's at normal incidence, and the colour is that of its mirror reflection in daylight. They and ε are means over polarisations. The film is free-standing and has that mean ε, and the sunlight is AM1.5G. The sphere is far smaller than the wavelength, and a value for a range is a mean over photon energy.", "r²SCAN misplaces the f levels of La, so the transitions from or to them are unreliable.", "The lowest plasmon is taken as the first energy at which ε₁ rises through zero with an ε₂ under 2, or under 5 if that zero is sharp. The strongest peak of energy loss can lie far higher. Over 8 eV ε₁ often grazes zero, so the plasmon can be many eV wide, and another zero could have counted. Its energy hasn't been tested against measurement."], "values": {"unscreened_plasma_energy_of_free_electrons_eV": 4.32, "least_unscreened_plasma_energy_over_polarisations_eV": 3.35, "polarisation_of_plasmon_and_onset": "across c", "lowest_plasmon_eV": 13.19, "interband_onset_eV": null, "reflectance_percent": {"450 nm": 42, "550 nm": 47, "633 nm": 49, "650 nm": 50}, "permittivity_at_633_nm": {"ε1": -1.4, "ε2": 11}, "interband_ε2": {"0.5 eV": 78, "0.75 eV": 47, "1 eV": 23, "1.25 eV": 20, "1.5 eV": 15, "2 eV": 11, "3 eV": 7.9, "5 eV": 6.9}, "plasmonic_quality_−ε1/ε2_at_633_nm": 0.13, "colour_CIELAB": {"L*": 74, "a*": 0, "b*": 4, "C*": 4}, "sunlight_absorbed_by_an_opaque_piece_percent": 42, "daylight_through_a_10_nm_film_percent": 36, "width_of_hyperbolic_range_eV": 0.0, "absorption_of_a_small_sphere_in_water_um2_per_um3": {"400 to 700 nm": 24, "700 to 1350 nm": 7.4}, "mean_interband_ε2_from_800_to_2500_nm": 32}, "structure": {"cell": {"a": 4.349, "c": 10.061}, "sites": [["La", "2g", 0, 0.5, 0.253], ["Pd", "1a", 0, 0, 0], ["Pd", "1b", 0.5, 0.5, 0], ["Pd", "2g", 0, 0.5, 0.6442], ["Ag", "1c", 0.5, 0.5, 0.5], ["Si", "1d", 0, 0, 0.5], ["Si", "2g", 0, 0.5, 0.8805]], "relaxed_in": "r²SCAN", "starting_structure": "a calculated one from the Alexandria database"}, "ground_state": {"method": "r²SCAN", "program": "dft", "energy_above_hull_meV_per_atom": 52, "magnetic_order": "none"}, "notes_on_the_results": {"notes": ["The free electrons' plasma energy is 4.32 eV (4.7 across c and 3.3 along c). The plasmon is given for light polarised across c, where the crystal conducts best. That polarisation's ε₁ first rises through zero at 1.92 eV, but with an ε₂ of 12 that is too damped to count as a plasmon. The lowest zero that is sharp, or has little loss, is the plasmon at 13.19 eV.", "Up to 8 eV, the mean ε₂ of the transitions between bands has a local peak of 9.5 at 4.0 eV. For light polarised across c, the ε₂ of the transitions between bands is already over 1 at 0.3 eV, the lowest energy that is looked at, so no onset is given. A clear window, in which it stays under 1 just above the plasmon, is looked for only where the plasmon lies under 5 eV.", "At 633 nm, by axis, ε is 0.44 + 13i across c and −5.2 + 8.5i along c. Depending on the polarisation, it reflects 45% across c and 56% along c, a contrast of 11 points.", "The absorption of a small sphere of it in water has no strong, clear peak between 0.5 and 5 eV, but rises to 58 μm² per μm³ by 5 eV. The sphere's plasmon needs ε₁ near −3.5 and a small ε₂.", "From 5.26 eV to 6.26 eV, ε₁ is negative for one polarisation and positive for another, and that is the widest of several such stretches. But to count as hyperbolic it has to be larger in size than ε₂ in both, and no such range is 0.05 eV wide. Within that stretch it comes nearest at 5.68 eV, where ε is 0.62 + 6.3i across c and −1.2 + 6.9i along c."]}, "run_times": {"this_property": ["r²SCAN single point with independent-particle optics (10 atoms, 294 k-points, 147-point k-mesh for the optics, 166 bands, k·p interpolation between the k-points): 2.8 min on 4 vCPUs (Intel Xeon)."]}}